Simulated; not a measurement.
{"formula": "Zn4OS3", "space_group": "P-43m", "property": "electric field gradients and quadrupole couplings", "method": {"name": "r²SCAN", "program": "dft", "known_error": "In our tests on 74 crystals, 83 quadrupole couplings of various elements lay typically 10% from the measured ones, and within 25% four times in five, though small ones can be far off."}, "notes": ["The gradients are for atoms at rest. Vzz is the tensor's principal value of largest size. A coupling is the size of eQVzz/h, for the isotope's tabulated quadrupole moment Q (Stone, IAEA, INDC(NDS)-0833, 2021).", "The remaining notes are on the crystal's structure and ground state.", "The gap of an oxide of Zn, Cd, In or tetravalent Sn in r²SCAN is often half the real one."], "structure": {"cell": {"a": 5.178}, "sites": [["Zn", "4e", 0.2276, 0.2276, 0.2276], ["O", "1a", 0, 0, 0], ["S", "3c", 0, 0.5, 0.5]], "relaxed_in": "r²SCAN", "starting_structure": "a calculated one from the Open Quantum Materials Database"}, "values": {"sites": {"Zn": {"Vzz_1e21_V_per_m2": -1.02, "asymmetry": 0.0, "Vzz_axis": "along ⟨111⟩ (towards a neighbouring O)", "isotope": "67Zn", "quadrupole_coupling_size_MHz": 3.02, "highest_NQR_line_MHz": 0.907}, "O": {"Vzz_1e21_V_per_m2": 0.0}, "S": {"Vzz_1e21_V_per_m2": -5.42, "asymmetry": 0.0, "isotope": "33S", "quadrupole_coupling_size_MHz": 9.09, "highest_NQR_line_MHz": 4.55}}}, "ground_state": {"method": "r²SCAN", "program": "dft", "energy_above_hull_meV_per_atom": 79, "magnetic_order": "none"}, "notes_on_the_results": {"notes": ["Among the atoms of Zn, Vzz lies along 4 different directions."]}, "run_times": {"this_property": ["r²SCAN single point with electric field gradients (8 atoms, 7×7×7 k-mesh): 6 s on 4 vCPUs (AMD EPYC)."]}}